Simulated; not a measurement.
{"formula": "Sr2IrO4", "space_group": "I4_1/acd", "property": "phonon-limited electrical resistivity", "method": {"name": "An attempt at harmonic phonons and their coupling to the electrons by linear response in r²SCAN, without spin–orbit coupling, and then at the Boltzmann equation, whose result our own script scales to the converged plasma energy", "program": "dft", "known_error": "In our tests it gave 0.35 to 1.6 times the measured resistivities of 37 compounds, and typically 0.85 times."}, "notes": ["Spin–orbit coupling is left out, which may matter with Ir.", "The remaining notes are on the crystal's structure and ground state.", "Without a U, r²SCAN can turn an insulating oxide or halide with moments into a metal.", "The magnetic orders were compared without spin–orbit coupling, which is strong on Ir, and can change which is lowest.", "r²SCAN can give a metal moments that are too large, or that the real one lacks, and can choose the wrong order."], "caution": "Some of these results are doubtful; see the notes after them.", "values": {"resistivity_300K_microohm_cm": null}, "structure": {"origin_choice": 2, "cell": {"a": 5.475, "c": 25.923}, "sites": [["Sr", "16d", 0, 0.25, 0.0504], ["Ir", "8a", 0, 0.25, 0.375], ["O", "16d", 0, 0.25, 0.2952], ["O", "16f", 0.1963, 0.4463, 0.125]], "relaxed_in": "r²SCAN", "starting_structure": "a measured one from the Crystallography Open Database"}, "ground_state": {"method": "r²SCAN", "program": "dft", "energy_above_hull_meV_per_atom": 7, "magnetic_order": "ferromagnetic", "kind_of_order_is_decided_in_this_method": false}, "notes_on_the_results": {"notes": ["No value is given. The ground state has moments, which a run in PBEsol didn't keep, and this calculation is of the crystal without them.", "The run's numbers follow all the same. They may be far off.", "The DFT code relaxed the crystal again in r²SCAN, where its volume is 0.2% smaller. Linear response gave its harmonic phonons and their coupling to the electrons, on a mesh that stands for a supercell 16 Å wide. The electrons' smearing of 0.4 eV, with which the phonons were calculated, can hide a weak charge-density wave. For the sums over the Fermi surface, the phonons and their coupling were interpolated onto a much denser mesh.", "By the Boltzmann equation, phonons give a perfect crystal 40.5 μΩ cm at 300 K, as the inverse of its mean conductivity. It is 27.0 in the plane of a and b, and 13935 along c.", "Carriers, in r²SCAN: a plasma energy of 2.45 eV, 0.37 states per eV per atom at the Fermi level, and a root mean square speed of 0.29 × 10⁶ m/s. The plasma energy is a root mean square over directions. It is 3.00 in the plane of a and b, and 0.124 along c.", "Scattering: λ = 0.16, and λ_tr = 0.21 with each collision counted by how much it turns the current. Half of λ_tr comes from phonons under 22.2 meV. The lifetime, by Drude's formula, is 20.1 fs.", "In μΩ cm, the resistivity is 1207 λ_tr over the square of the plasma energy in eV, times 0.86 for how fully 300 K excites the phonons, and times 1.13 for the rest: the current favours the states that scatter least, and the bands change within kT of the Fermi level. With only the temperature and the phonons' excitation changed, as in Ziman's formula, it rises by 0.417% per K at 300 K, and falls to 4.86 μΩ cm at 77 K, where that formula errs high. Half of the resistivity at 77 K comes from phonons under 12.4 meV.", "The mean free path, weighted by the current, is 6.42 nm. A square wire 8 nm wide along a, the best of three directions at right angles, would have 48.6 μΩ cm, if its walls scatter every electron diffusely. Wires in other directions may differ: in our two tests on cubic metals, they gave up to 7% more in NiAl, and about twice as much in ReO₃.", "By Drude's formula, the resistivity is scaled from the plasma energy on the Fermi surface's mesh to the converged one. The mean free path isn't scaled, and its change with the mesh isn't given. With an eighth of the points on the mesh for the Fermi surface, the resistivity comes out 2% lower, and changes by up to 5% along single directions, and the wire's differs by 1%. The density of states on the mesh for the Fermi surface is 4% below the converged one, so λ is probably about as much too low. The figure that is given for the states at the Fermi level is the converged one, and not the mesh's. The phonons' own mesh wasn't refined. The phonons were calculated directly at none of the wavevectors that would double the primitive cell, so an instability there could be missed.", "The remaining notes are on the crystal's structure and ground state.", "The magnetic order is undecided, since the lowest states are too close to rank with confidence.", "The Ir ions lie on a symmetry axis and, by a rough count from the net moment, may have their d level partly filled. Uniform strains that split it led to no clearly lower state, but no run started from a Jahn–Teller distortion that alternates from ion to ion. So r²SCAN could have missed a gap that needs such a distortion, or an order of the orbitals or charges.", "The ground state's Fermi level lies about 0.7 eV below a gap of about 0.8 eV, with 4 holes between them for every 28 atoms.", "Spin–orbit coupling takes the ground state's largest spin moment from 0.46 to 0.09 μB."]}, "run_times": {"this_property": ["r²SCAN single point (28 atoms, 25 k-points): 13 s on 4 vCPUs (AMD EPYC).", "r²SCAN single point (28 atoms, 243 k-points): 13 s on 16 vCPUs (AMD EPYC).", "r²SCAN relaxation (28 atoms, 100 k-points, 5 steps): 14 s on 16 vCPUs (AMD EPYC).", "r²SCAN DFPT electron–phonon coupling with its ground state, Boltzmann resistivity and Eliashberg equations (28 atoms, 72 k-points, 9-point q-mesh, 1,944-point fine k- and q-mesh): 48 min on 60 vCPUs (Intel Xeon).", "Together these used 49 vCPU-hours."]}}